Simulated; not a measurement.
{"formula": "Sr2ZnReO6", "space_group": "I4/m", "property": "lattice thermal conductivity", "of": {"temperature_K": 300}, "method": {"name": "the phonons' Boltzmann equation with three-phonon, four-phonon and isotope scattering but none by electrons or spins, and wave-like tunnelling between branches, on forces from r²SCAN", "program": "The DFT code, phono3py 4.13 and FourPhonon 1.3, with our own scripts for the force constants", "known_error": "In our test on six metals, against the lattice's part in published calculations that have the electrons' scattering, three came within 15% and three were about 2 to 4 times too high, and four carbides and nitrides that we checked for their high values were 4 to 9 times too high."}, "notes": ["The conductivity is a mean over directions, for the perfect lattice as it is at 0 K, whether or not that survives to this temperature.", "The force constants were fitted to the forces in 124 randomly displaced supercells, without the long-range forces of Born charges, which need a gap.", "The forces are those of the ferromagnetic state that was calculated, at 0 K. Heat that the spins carry is left out, and so is their scattering of phonons. That scattering would lower the lattice's part, above all where the spins are disordered.", "In r²SCAN the crystal has no gap, or one of under 0.1 eV. Heat that electrons carry, which is most of a good metal's, is left out, and so is their scattering of phonons. In our test, InAs, InSb and black phosphorus, whose calculated gaps are under 0.1 eV, came within 13% of their measured conductivities. Cu, TiC and θ-TaN came within 15% of the lattice's part in published calculations that have that scattering, but W was 4 times as high. Al was about 2 to 3.5 times as high as published even without it. TiN, HfN, TaC and NbC, which were checked for their high values, were 4 to 9 times as high as published lattice parts.", "The strongest bonds set the cubic forces' share, which says little of a loosely held atom.", "The carriers' medians are weighted by the heat that each mode carries, and that of the free path needn't be the product of the other two. These medians follow whichever modes still carry the heat, so more scattering can raise them.", "Branches are counted from the lowest at each wavevector.", "The phonons' mesh has 810 wavevectors, and a listed mode's share of the heat is that of all its equivalent wavevectors together. The modes nearest Γ also stand for the longer waves that the mesh misses, so their shares, and those of the lowest frequencies, depend on the mesh.", "Tunnelling between branches is in the conductivity, and is left out of the shares of the heat and of the medians.", "An element's sites are numbered in the order in which the structure lists them.", "The heat capacity and the diffusivity too are the vibrations' alone.", "The supercells' electrons are smeared by 0.2 eV, which weakens any anomaly that comes from the Fermi surface.", "Wavevectors q are in the reciprocal axes of the conventional cell.", "The values leave out spin–orbit coupling.", "The remaining notes are on the crystal's structure and ground state.", "Without a U, r²SCAN can turn an insulating oxide or halide with moments into a metal.", "The magnetic orders were compared without spin–orbit coupling, which is strong on Re, and can change which is lowest.", "r²SCAN can give a metal moments that are too large, or that the real one lacks, and can choose the wrong order."], "caution": "Some of these results are doubtful; see the notes after them.", "values": {"conductivity_W_per_m_K": 2.0, "conductivity_by_axis_W_per_m_K": {"a": 1.9, "b": 1.9, "c": 2.1}, "isotopically_pure_conductivity_W_per_m_K": 2.0, "conductivity_in_100_nm_grains_W_per_m_K": 1.9, "conductivity_by_axis_within_one_100_nm_grain_W_per_m_K": {"a": 1.8, "b": 1.8, "c": 2.0}, "frequency_below_which_heat_is_carried_in_100_nm_grains_cm-1": {"50%": 88, "90%": 469}, "percent_of_heat_by_the_lowest_three_branches_in_100_nm_grains": 51, "lattice_thermal_diffusivity_mm2_per_s": 0.72, "isochoric_heat_capacity_MJ_per_m3_K": 2.78, "heat_carriers": {"median_free_path_nm": 2.3, "median_speed_km_per_s": 2.4, "median_lifetime_ps": 1.5, "percent_of_heat_capacity_that_carries_half_the_heat": 4.7}, "frequency_below_which_heat_is_carried_cm-1": {"50%": 80, "90%": 458}, "percent_of_heat_by_frequency_cm-1": {"0 to 100": 58, "100 to 200": 20, "200 to 300": 3, "300 to 400": 6, "400 to 500": 5, "500 to 600": 5, "over 600": 3}, "percent_of_heat_by_branch": {"1": 15, "2": 23, "3": 17, "4": 4, "5": 2, "6": 2, "7 to 30": 38}, "modes_that_carry_the_most_heat": [{"branch": 3, "at": "q = (1/9, 0, 0)", "equivalent_wavevectors": 4, "frequency_cm-1": 38, "speed_km_per_s": 5.5, "lifetime_ps": 7.9, "percent_of_heat": 4.5}, {"branch": 3, "at": "q = (0, 0, 1/5)", "equivalent_wavevectors": 2, "frequency_cm-1": 46, "speed_km_per_s": 5.3, "lifetime_ps": 8.6, "percent_of_heat": 3.0}, {"branch": 3, "at": "q = (1/9, 1/9, 0)", "equivalent_wavevectors": 4, "frequency_cm-1": 51, "speed_km_per_s": 5.1, "lifetime_ps": 4.9, "percent_of_heat": 2.1}, {"branch": 2, "at": "q = (1/9, 1/9, 1/5)", "equivalent_wavevectors": 8, "frequency_cm-1": 38, "speed_km_per_s": 2.9, "lifetime_ps": 6.5, "percent_of_heat": 1.8}, {"branch": 2, "at": "q = (1/9, 0, 1/5)", "equivalent_wavevectors": 8, "frequency_cm-1": 30, "speed_km_per_s": 2.7, "lifetime_ps": 6.1, "percent_of_heat": 1.7}, {"branch": 3, "at": "q = (1/9, 0, 1/5)", "equivalent_wavevectors": 8, "frequency_cm-1": 57, "speed_km_per_s": 4.7, "lifetime_ps": 1.7, "percent_of_heat": 1.5}, {"branch": 1, "at": "q = (1/9, 0, 0)", "equivalent_wavevectors": 4, "frequency_cm-1": 17, "speed_km_per_s": 2.6, "lifetime_ps": 12, "percent_of_heat": 1.5}, {"branch": 1, "at": "q = (1/9, 0, 1/5)", "equivalent_wavevectors": 8, "frequency_cm-1": 28, "speed_km_per_s": 2.5, "lifetime_ps": 5.7, "percent_of_heat": 1.4}], "heat_capacity_weighted_anharmonic_linewidth_percent_of_frequency": 6.1, "cubic_forces_at_classical_thermal_displacements_percent_of_harmonic": 16, "four_phonon_percent_of_heat_carrying_phonons_scattering": 14, "tunnelling_percent_of_conductivity": 26}, "structure": {"cell": {"a": 5.538, "c": 8.071}, "sites": [["Sr", "4d", 0, 0.5, 0.25], ["Zn", "2a", 0, 0, 0], ["Re", "2b", 0, 0, 0.5], ["O", "4e", 0, 0, 0.2596], ["O", "8h", 0.219, 0.3023, 0]], "relaxed_in": "r²SCAN", "starting_structure": "a measured one from the Crystallography Open Database"}, "ground_state": {"method": "r²SCAN", "program": "dft", "energy_above_hull_meV_per_atom": 19, "magnetic_order": "ferromagnetic"}, "notes_on_the_results": {"notes": ["The conductivity would be 13% higher without four-phonon scattering, and 1% lower in the relaxation-time approximation.", "Our own correction for the longest sound waves, which phono3py's mesh samples poorly, gives 7% of the conductivity.", "The grains' walls are taken to scatter every phonon. The conductivity in grains includes 0.52 W/(m K) of tunnelling, which was calculated again with the walls' scattering added to the modes' widths. The values by axis within one grain include tunnelling.", "Tunnelling isn't calculated again for the mean values without four-phonon scattering and with one isotope of each element, but is held at 0.51 W/(m K).", "By the fitted force constants, the lowest optical mode at Γ is 58 cm⁻¹, with 91% of its kinetic energy on O (51% on O1 and 40% on O2); and the lowest mode of the waves that double the cell, at q = (1/2, 1/2, 0), is 47 cm⁻¹, with 69% of its kinetic energy on O (36% on O2 and 34% on O1) and 31% on Sr. A mode can be low because its atoms are heavy, so these shares needn't show which atom is held most loosely. But a separate calculation by frozen waves gave 36 cm⁻¹ for the lowest optical mode at Γ and 547i cm⁻¹ for the lowest mode of the waves that double the cell. So at least one of the two calculations is off there, and the conductivity may be too.", "At 300 K its phonons are strongly damped. Heat then also shifts their frequencies, which is left out, and can change the value by a third or more.", "The fitted force constants give no imaginary phonon.", "Its harmonic spectrum, by frozen waves, has a mode of 547i cm⁻¹ at the zone-boundary point q = (0, 0, 1), so the crystal may distort at 0 K, and all of this is for the undistorted structure. r²SCAN can invent an imaginary mode in a magnetic metal: in our test it gave a stable ferromagnet (hcp Co) a large one, in two programs. In those waves only one wavevector has an imaginary mode, as in that test, so it may well be invented, and the same error may be in the other modes.", "The remaining notes are on the crystal's structure and ground state.", "A distortion to a lower symmetry strains the crystal by up to 0.4% and shifts atoms by up to 0.01 Å, which is averaged out in the structure that is given."]}, "run_times": {"this_property": ["Drawing of randomly displaced supercells: 1 s on 4 vCPUs (Intel Xeon).", "r²SCAN single point, 132 runs (spin-polarised): from 22 s (30 atoms, 50 k-points) to 1.9 min (50 atoms, 72 k-points) on 16 vCPUs, summing to 1.9 h.", "phono3py and FourPhonon, phonon Boltzmann transport with three-phonon scattering and randomly sampled four-phonon processes, after a fit of force constants to given forces (10 atoms, 810 three-phonon q-points): 2.8 min on 16 vCPUs (AMD EPYC).", "Together these used 30 vCPU-hours."]}}